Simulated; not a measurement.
{"formula": "BaAgSn3", "space_group": "I4mm", "property": "Bader charges", "method": {"name": "r²SCAN, with Bader's analysis of the density", "program": "our DFT code", "known_error": "In our tests on over 100 crystals, our DFT code's and VASP's mean charges of an element differed by 0.01 e in the median, and by about 0.3 e at most, in perchlorates, where our DFT code's match a calculation with all the electrons."}, "notes": ["Sites are numbered by element in the order of the structure's list, and are given only where an element's atoms differ by 0.05 e or more.", "A Bader charge is not an oxidation state: in a salt it's usually smaller, and in an alloy it also counts how the atoms share the space.", "Our own script averages the atoms' charges, and gives any maximum of the density on a bond between two like atoms of a non-metal or metalloid to those atoms.", "Electrons between the atoms, as in an electride, count as an atom's unless the density has a maximum there.", "The values leave out spin–orbit coupling."], "structure": {"cell": {"a": 5.059, "c": 11.349}, "sites": [["Ba", "2a", 0, 0, 0], ["Ag", "2a", 0, 0, 0.3607], ["Sn", "2a", 0, 0, 0.6031], ["Sn", "4b", 0, 0.5, 0.2497]], "relaxed_in": "r²SCAN", "starting_structure": "a calculated one from the Open Quantum Materials Database"}, "values": {"mean_charges_e": {"Ba": 1.3, "Ag": -0.52, "Sn": -0.26}, "charges_of_unlike_sites_e": {"Sn1": -0.34, "Sn2": -0.22}, "mean_basin_volumes_Å3": {"Ba": 29.1, "Ag": 24.9, "Sn": 30.4}}, "ground_state": {"method": "r²SCAN", "program": "our DFT code", "energy_above_hull_meV_per_atom": 0, "magnetic_order": "none"}, "run_times": {"this_property": ["Our DFT code, r²SCAN single point with Bader charges (5 atoms, 600 k-points): 20 s on 4 vCPUs (AMD EPYC)."]}}